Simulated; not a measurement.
{"formula": "VFe4", "space_group": "I4/m", "property": "magnetic ground state among collinear orders", "method": {"name": "r²SCAN", "program": "dft", "known_error": "On metals of V to Ni other than oxides and halides in our tests, it told rightly whether a magnet has a net moment or is an antiferromagnet in 82 of 96, made strong magnets' net moments 14% too large on average, and gave moments to 13 of 22 that have no magnetic order. Its competing phases and elements may have used any of our builds. Put on one zero, their energies agreed within 0.13 meV per atom in nine of ten, but about one magnetic run in fifty ended in another state."}, "notes": ["The moments are spins alone, and a site's is that within a sphere whose radius is about 0.4 of its atom's shortest bond.", "The polarisation is averaged over about 0.1 eV.", "Moments that are too large can reverse the polarisation's sign, as they do in iron.", "r²SCAN puts the magnetic metals Cr, Fe and Co too low in energy beside many of their compounds, so one that has been made can seem unstable, most of all where that element is among its competing phases.", "In our tests r²SCAN made most magnetic metals' net moments too large, a few by over half. A weak moment can be several times too large, and even a large one may not be real."], "caution": "Some of these results are doubtful; see the notes after them.", "structure": {"cell": {"a": 6.412, "c": 2.909}, "sites": [["V", "2a", 0, 0, 0], ["Fe", "8h", 0.1976, 0.3996, 0]], "relaxed_in": "r²SCAN", "starting_structure": "a calculated one from the Alexandria database"}, "values": {"magnetic_order": "ferrimagnetic", "kind_of_order_is_decided_in_this_method": true, "net_moment_μB_per_formula_unit": 7.97, "magnetisation_T": 1.55, "site_moments_μB": {"V": -1.64, "Fe": 2.63}, "spin_polarisation_at_fermi_level_percent": 9, "list_of_orders": [{"order": "the ground state's order (spins opposed in none of the Fe–Fe pairs at 2.48 Å, none at 2.50 Å and all of the Fe–V pairs at 2.51 Å)", "energy_meV_per_magnetic_atom": 0}, {"order": "spins opposed in none of the Fe–Fe pairs at 2.48 Å and half at 2.50 Å (no moment on V)", "energy_meV_per_magnetic_atom": 168}, {"order": "spins opposed in half of the Fe–Fe pairs at 2.48 Å and none at 2.50 Å (no moment on V)", "energy_meV_per_magnetic_atom": 212}, {"order": "spins opposed in all of the Fe–Fe pairs at 2.48 Å and none at 2.50 Å (no moment on V)", "energy_meV_per_magnetic_atom": 369}]}, "ground_state": {"method": "r²SCAN", "program": "dft", "energy_above_hull_meV_per_atom": 9}, "notes_on_the_results": {"notes": ["By their coarse meshes of k-points, the list's energies can be several meV off.", "Spins are parallel out to 2.48 Å, and opposed in all of the Fe–V pairs at 2.51 Å and in none of the Fe–Fe pairs at 2.84 Å.", "This is the lowest state found from 14 collinear starts. The list's distances and energies, per V or Fe atom, are from rougher runs with fewer k-points, on the structure relaxed from parallel spins. Some spins of a parallel start turned over by themselves, so there is no relaxed parallel state to compare with. The list leaves out further states, from +247 up."]}}